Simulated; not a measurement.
{"material": "amorphous Ta₅₁Al₃₁Zr₁₈ oxide", "nominal_atomic_percent": {"Al": 10.0, "O": 67.74, "Ta": 16.45, "Zr": 5.81}, "how_its_cells_were_made": "The learned potential PET-MAD-S 1.6 cooled 6 melts of about 99 atoms (starting temperature 3900 to 4400 K) at 87 to 97 K/ps, with its pressure corrected to DFT's, to 45% of their starting temperature, and then to 300 K in a few ps. VASP, in r²SCAN+rVV10 without spin, then relaxed each glass's atoms and volume at 0 K. Springs kept the hot anions from pairing. So fast a quench leaves more disorder than a real glass has, and the composition may really crystallise or unmix.", "cell": "Number 2 of 6. One cell's values scatter about the glass's.", "atoms_in_the_cell": {"Al": 10, "O": 67, "Ta": 16, "Zr": 6}, "structure": {"method": "A learned potential's quench, last relaxed in r²SCAN+rVV10 by our DFT code.", "cubic_cell_side_angstrom": 10.796, "positions_angstrom": {"Al": [[6.73, 7.3, 4.31], [3.6, 0.32, 9.06], [1.54, 1.88, 2.61], [0.73, 4.51, 1.35], [6.4, 7.01, 1.16], [3.97, 8.96, 4.01], [7.67, 7.28, 7.17], [5.98, 8.92, 9.29], [8.73, 4.96, 5.45], [6.99, 4.47, 2.89]], "O": [[3.94, 3.8, 6.15], [7.55, 9.77, 8.99], [1.82, 4.12, 4.72], [7.64, 8.23, 0.99], [5.58, 9.75, 0.1], [6.76, 6.27, 2.86], [7.44, 5.75, 0.42], [7.18, 10.6, 6.27], [10.66, 7.4, 4.81], [2.47, 7.69, 3.54], [5.31, 9.93, 3.21], [8.8, 8.57, 6.76], [4.71, 7.45, 1.74], [3.11, 9.94, 2.67], [4.03, 6.41, 7.84], [9.13, 0.21, 4.3], [0.99, 9.78, 4.64], [9.57, 2.53, 5.72], [5.88, 7.22, 10.04], [1.57, 1.35, 5.91], [0.57, 5.56, 2.77], [0.28, 2.29, 3.78], [5.96, 4.08, 9.0], [3.36, 7.0, 10.34], [10.24, 6.95, 10.72], [1.8, 0.37, 8.56], [5.52, 3.94, 3.7], [9.63, 10.39, 0.23], [7.4, 2.11, 10.12], [2.44, 6.32, 5.88], [9.88, 4.4, 0.71], [4.71, 4.81, 0.46], [8.86, 3.99, 9.4], [3.73, 1.14, 7.32], [7.15, 1.84, 4.13], [3.27, 5.28, 3.06], [6.14, 8.02, 7.58], [3.45, 4.24, 8.77], [8.09, 4.24, 6.89], [5.01, 1.52, 1.44], [1.28, 3.65, 7.34], [0.69, 9.24, 9.77], [7.81, 8.72, 4.1], [2.2, 8.71, 7.49], [3.41, 9.71, 5.56], [3.12, 2.18, 3.44], [1.04, 0.26, 1.92], [4.49, 9.63, 8.53], [10.51, 10.28, 6.81], [8.71, 1.47, 7.93], [1.16, 6.15, 8.45], [3.05, 10.79, 0.04], [10.42, 1.86, 10.19], [10.15, 8.98, 2.71], [1.7, 8.11, 1.28], [6.19, 2.27, 7.14], [1.44, 2.96, 1.31], [4.54, 1.83, 9.55], [8.42, 4.15, 3.9], [7.65, 6.41, 5.58], [9.31, 1.99, 2.0], [10.5, 5.0, 5.5], [7.18, 3.47, 1.46], [8.36, 6.52, 8.56], [1.83, 5.6, 0.56], [5.13, 7.86, 4.91], [7.5, 0.01, 2.17]], "Ta": [[1.28, 9.32, 2.8], [1.67, 10.36, 6.72], [9.01, 2.1, 3.9], [0.62, 2.92, 5.69], [1.08, 6.03, 4.48], [2.35, 5.21, 7.45], [8.46, 10.41, 7.56], [7.64, 3.02, 8.16], [3.75, 3.76, 4.17], [8.91, 5.78, 10.17], [4.49, 2.74, 7.75], [4.54, 10.55, 1.35], [8.7, 9.59, 1.56], [3.01, 6.65, 1.71], [9.04, 2.68, 0.28], [4.67, 5.8, 9.63]], "Zr": [[4.18, 8.29, 6.91], [6.92, 10.67, 4.18], [5.69, 2.97, 0.19], [9.76, 9.13, 5.0], [1.26, 7.42, 10.04], [0.83, 0.23, 10.48]]}}, "density": {"method": "The volume that VASP's r²SCAN+rVV10 gave after the learned potential's quench.", "known_error": "It was 4% from the measured density (root mean square) in 45 oxide glasses and dense films.", "g_per_cm3": 6.31}, "thermal_conductivity": {"method": "Calculated by the harmonic theory of Allen and Feldman, in r²SCAN+rVV10 without spin, by our plane-wave PAW DFT code. That relaxed the cell's atoms again at its volume, to 0.003 eV/Å, and found its force constants by perturbation theory, at 500 eV and Γ. They were interpolated to 4×4×4 wavevectors, with the long-ranged forces of the Born charges. A mode's diffusivity sums its couplings to the others by the heat flux, and we gave that sum's delta function a Gaussian's standard deviation of 1.2 meV, which is four spacings of the lower half of the modes. The modes have Bose–Einstein statistics, and the structure is frozen at every temperature. Anharmonicity, the long free paths of sound waves, any electrons' heat and a film's interfaces are left out.", "known_error": "It usually reads low, and it failed its check on films. For about 55 bulk oxide glasses at room temperature, it gave a median 0.8 of the measured value, and 0.65 to 1.1 for eight in ten. About a quarter of those were measured as diffusivities, which we multiplied by our own heat capacities. For 19 oxide and nitride films the median was 0.8 too, but that range was 0.5 to 1.6, and it predicted the changes between one laboratory's films no better than assuming none. In–Zn and In–Ga–Zn oxides read 0.45 to 0.75, and no oxide of Hf or Zr could be checked. Other temperatures are nearly unchecked, and the cold values can be much lower still, as Si₃N₄'s was at 100 K.", "cautions": ["Some of these results are doubtful; see the notes after them."], "at_300_k_w_per_m_k": 0.766, "along_x_y_and_z_at_300_k_w_per_m_k": [0.77, 0.764, 0.766], "by_temperature_w_per_m_k": {"100 K": 0.36, "150 K": 0.506, "200 K": 0.618, "250 K": 0.703, "300 K": 0.766, "400 K": 0.851, "500 K": 0.901, "600 K": 0.932}, "notes_on_the_results": {"cautions": ["In this cell, some interpolated modes away from Γ are imaginary, and are left out."]}}, "dielectric_response": {"method": "Perturbation theory in r²SCAN+rVV10 by our DFT code, on a shifted 2×2×2 mesh, with the ions' part from the harmonic modes at Γ. One soft mode can dominate that part in a cell.", "known_error": "These weren't themselves checked against measurements. In 356 oxide cells both constants were a median 2% above those of a method in VASP, whose static constant erred by about 25% against measured oxides. That one was 1.6 to 1.8 times too high for five of nine films with much La or Zr, and only 0.4 to 0.6 of the four highest measured constants, those of Nb₂O₅, SrTa₂O₆, LaLuO₃ and a bismuth borate.", "electronic_dielectric_constant": 3.95, "static_dielectric_constant": 18.0, "mean_born_charges_e": {"Al": 3.17, "O": -2.29, "Ta": 5.65, "Zr": 5.2}}, "run_times": ["r²SCAN+rVV10 relaxation, perturbation theory with a field and Allen–Feldman sums in our DFT code (99 atoms): 636 s on 16 vCPUs (AMD EPYC)."]}